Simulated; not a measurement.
{"formula": "TiNb6Mo5", "space_group": "Cmmm", "property": "relaxed structure and formation energy", "method": {"name": "r²SCAN", "program": "dft", "known_error": "On alloys and other crystals with few anions or none in our tests, it missed measured formation enthalpies by 0.05 eV per atom and volumes by 1.5% on average. Its competing phases and elements may have used any of our builds. Put on one zero, their energies agreed within 0.13 meV per atom in nine of ten, but about one magnetic run in fifty ended in another state."}, "notes": ["A learned potential took the relaxation's first steps, and DFT finished it. No distortion of lower symmetry was looked for, except any that an order of spins or orbitals brings, so the crystal may be unstable against one.", "The hull is built from a list of measured and predicted phases of these elements, in the same method. Most of those were relaxed by a learned potential and then loosely by DFT, which in a few left the potential's cell as it was.", "In our tests the cohesive energies of 22 transition metals missed by 0.4 eV per atom on average, and a compound carries its elements' errors in proportion.", "The states at the Fermi level are averaged over about 0.1 eV.", "A label such as Nb1 counts that element's sites, in the structure's order.", "The formation energy is relative to ω-Ti (lower in r²SCAN than its usual form), bcc Nb and bcc Mo.", "Our list of phases has no other structure of this formula, so none was compared."], "values": {"formation_energy_eV_per_atom": -0.1, "energy_above_hull_meV_per_atom": 18, "cohesive_energy_eV_per_atom": 6.05, "band_gap_eV": 0.0, "states_at_fermi_level_per_eV_per_atom": 0.91, "unenhanced_sommerfeld_coefficient_mJ_per_K2_per_mol_of_atoms": 2.15, "density_g_per_cm3": 8.95, "volume_Å3_per_atom": 16.78, "magnetic_order": "none", "dimensions_of_bonding": 3, "is_polar": false, "nearest_neighbours_Å": {"Nb–Mo": 2.76, "Ti–Nb": 2.81}, "neighbours": {"Ti": "8 Nb (4 at 2.81 and 4 at 2.83 Å) and 6 Mo (4 at 3.19 and 2 at 3.23 Å)", "Nb1": "6 Mo at 2.78 Å, 2 Ti at 2.81 Å and 6 Nb (1 at 3.17, 4 at 3.24 and 1 at 3.30 Å)", "Nb2": "7 Mo at 2.76 to 2.81 Å, 1 Ti at 2.83 Å and 6 Nb at 3.18 to 3.26 Å", "Mo1": "8 Nb (4 at 2.78 and 4 at 2.81 Å), 4 Mo at 3.22 Å and 2 Ti at 3.23 Å", "Mo2": "8 Nb (2 at 2.78, 4 at 2.80 and 2 at 2.81 Å), 2 Ti at 3.19 Å and 4 Mo (2 at 3.23 and 2 at 3.28 Å)", "Mo3": "8 Nb (2 at 2.76, 2 at 2.78 and 4 at 2.79 Å) and 6 Mo (4 at 3.22 and 2 at 3.23 Å)"}, "lowest_mixture_of_other_formulas": [{"formula": "Nb3Mo2", "space_group": "I4/mmm", "share_of_atoms": 0.417, "formation_energy_eV_per_atom": -0.117, "structure_is_from": "Alexandria"}, {"formula": "Nb5Mo4", "space_group": "P-3m1", "share_of_atoms": 0.375, "formation_energy_eV_per_atom": -0.125, "structure_is_by_analogy": true}, {"formula": "Ti2NbMo2", "space_group": "R-3m", "share_of_atoms": 0.208, "formation_energy_eV_per_atom": -0.107, "structure_is_from": "OQMD"}], "energy_above_that_mixture_meV_per_atom": 18}, "structure": {"cell": {"a": 4.558, "b": 13.661, "c": 6.467}, "sites": [["Ti", "2a", 0, 0, 0], ["Nb", "4l", 0, 0.5, 0.2548], ["Nb", "8n", 0, 0.1689, 0.2524], ["Mo", "2d", 0, 0, 0.5], ["Mo", "4i", 0, 0.3364, 0], ["Mo", "4j", 0, 0.3332, 0.5]], "relaxed_in": "r²SCAN", "before_relaxation": {"source": "a calculated one from the Alexandria database", "space_group": "Cmmm", "cell": {"a": 4.582, "b": 13.735, "c": 6.474}, "sites": [["Ti", "2a", 0, 0, 0], ["Nb", "4l", 0, 0.5, 0.2535], ["Nb", "8n", 0, 0.1685, 0.2519], ["Mo", "2d", 0, 0, 0.5], ["Mo", "4i", 0, 0.336, 0], ["Mo", "4j", 0, 0.3333, 0.5]]}}, "notes_on_the_results": {"notes": ["The relaxed crystal is itself among the listed phases, one from Alexandria.", "No lower state came from starting with parallel or opposed spins. The first, coarse run had moments, which died in the relaxation."]}, "run_times": {"relaxation_and_ground_state": ["The learned potential PET-MAD, first guess at the structure, which DFT may not use (12 atoms): 14 s on 4 vCPUs (AMD EPYC).", "r²SCAN single point, 15 runs (12 atoms): from 12 s (160 k-points, light settings) to 45 s (160 k-points, spin-polarised, light settings) on 4 vCPUs (AMD EPYC), summing to 7.2 min.", "r²SCAN single point, 5 runs (spin-polarised, light settings): from 20 s (12 atoms, 160 k-points) to 32 s (24 atoms, 96 k-points) on 16 vCPUs (AMD EPYC), summing to 2.2 min.", "r²SCAN relaxation, 3 runs (12 atoms, 5 steps): from 19 s (432 k-points) to 26 s (192 k-points, spin-polarised) on 16 vCPUs (AMD EPYC), summing to 69 s.", "r²SCAN single point with band energies (12 atoms, 216 k-points, bands at 214 k-points): 15 s on 16 vCPUs (AMD EPYC).", "Together these used 87 vCPU-minutes."]}}